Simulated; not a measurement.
{"formula": "MgRu2Sn", "space_group": "P4/mmm", "property": "magnetic ground state among collinear orders", "method": {"name": "r²SCAN", "program": "dft", "known_error": "On metals with no moment on V to Ni or in an f shell in our tests, it told rightly whether a magnet has a net moment or is an antiferromagnet in 4 of 7, gave moments to 7 of 18 that have no magnetic order, and made weak magnets' moments several times too large. Its competing phases and elements may have used any of our builds. Put on one zero, their energies agreed within 0.13 meV per atom in nine of ten, but about one magnetic run in fifty ended in another state."}, "notes": ["The moments are spins alone, and a site's is that within a sphere whose radius is about 0.4 of its atom's shortest bond.", "The values with spin–orbit coupling rest on a further run, with no atom moved and the spins started along c. All the others leave it out."], "caution": "Some of these results are doubtful; see the notes after them.", "values": {"magnetic_order": "ferromagnetic", "kind_of_order_is_decided_in_this_method": false, "net_moment_μB_per_formula_unit": 0.39, "magnetisation_T": 0.074, "site_moments_μB": {"Ru": 0.2}, "spin_polarisation_at_fermi_level_percent": -17, "with_spin_orbit": {"sizes_of_spin_moments_μB": {"Ru": 0.1}, "net_spin_moment_μB_per_formula_unit": 0.2}, "without_it_on_the_same_k_points": {"sizes_of_spin_moments_μB": {"Ru": 0.18}, "net_spin_moment_μB_per_formula_unit": 0.36}, "list_of_orders": [{"order": "parallel spins", "energy_meV_per_magnetic_atom": 0}, {"order": "no moments", "energy_meV_per_magnetic_atom": 0.9}]}, "structure": {"cell": {"a": 4.42, "c": 3.193}, "sites": [["Mg", "1a", 0, 0, 0], ["Ru", "2e", 0, 0.5, 0.5], ["Sn", "1c", 0.5, 0.5, 0]], "relaxed_in": "r²SCAN", "starting_structure": "a calculated one from the Open Quantum Materials Database"}, "ground_state": {"method": "r²SCAN", "program": "dft", "energy_above_hull_meV_per_atom": 80}, "notes_on_the_results": {"notes": ["By their coarse meshes of k-points, the list's energies can be several meV off.", "The polarisation is averaged over about 0.1 eV, and is negative since it favours the minority spin.", "Another structure of this formula, one from the Materials Project in space group Fm-3m, lies 38 meV per atom below the crystal.", "The magnetic order is undecided, since the lowest states are too close to rank with confidence. One of them has no moments, and the values are for another. DFT often gives a metal weak moments that the real one lacks, so this one's may not be real.", "This is the lowest state found from seven collinear starts. The list's distances and energies, per Ru, are from rougher runs with fewer k-points, on the structure relaxed from parallel spins. With the two compared states relaxed and with the full k-points, the best other state lies 0.9 meV per Ru higher."]}}